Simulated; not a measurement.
{"property": "hyperfine couplings of a paramagnetic defect, as ESR and ENDOR would see them", "host": "α-Al₂O₃", "formula": "Al2O3", "defect": "P on a site of Al", "symbol": "P_Al", "charge": 1, "spin_S": "1/2", "method": "Every coupling is calculated by DFT, and not measured, in the plane-wave PAW program VASP 6.6.1 (a patched build), with the tensors as in Szász, Hornos, Marsman and Gali (Phys. Rev. B 88, 075202). Each is under its method's name: the screened hybrid HSE06; DD-PBE0, an unscreened hybrid with a share of 1/ε∞ = 0.322 of exact exchange (with ε∞ from r²SCAN in our DFT code); the meta-GGA r²SCAN; or the GGA PBEsol. With less exact exchange a trapped carrier tends to spread further. The cell has 190 sites, on r²SCAN's lattice from our DFT code, with the Γ point alone, a cutoff of 400 eV and the PAW files Al_GW, O and P_GW. The starting structure and the spin came from an earlier search over sites, shapes and spins, in r²SCAN and HSE06 in our DFT code. HSE06 relaxed it at that spin, aiming at forces under 0.05 eV/Å. Each method was then made self-consistent at that one structure and spin, from HSE06's orbitals. The contact term includes VASP's perturbative term for the core's polarisation at O, which VASP finds with a GGA's potential in every method. It leaves out the frozen core's polarisation at Al and P. The calculation is scalar-relativistic, with no spin–orbit coupling, and so has no g shift and no orbital term. It has no vibrations either. Nuclear spins, moments and abundances are from EasySpin's table, after Stone (IAEA INDC(NDS)-0658 and 0650).", "lab_check": "For nuclei other than transition-metal guests' own, the method passed its check against 73 measured couplings of 45 centres: HSE06's median error in a coupling's size was 7%, with 65 within 30%. DD-PBE0's was 7%, r²SCAN's 10% and PBEsol's 19%. HSE06's median error in 16 measured quadrupole couplings' sizes was 8%, and 58 of 71 centres had the point group of their source's model. Signs weren't checked, and many of the measured values were read from abstracts or from others' tables. Another 8 measured centres have no finished calculation.", "known_error": "In tests in HSE06 on a few centres, the largest coupling of the atom with the most spin changed by up to 7% in a cell twice as large (5 centres, in SiC, AlN, Si₃N₄ and HfO₂), by up to 3% with a higher cutoff and finer grids (9 centres), and by under 1% when relaxed further (10). In the first two of those tests, weaker couplings changed by up to 11% and 6%. All of those were at the Γ point. For five more centres in smaller cells of InGaZnO₄, In₂O₃ and ZnO, three of them at a mean-value point, the higher cutoff and finer grids changed none by over 4%. In narrower gaps the spin reaches further, and the errors are larger: for Se⁺ in Si, in PBEsol, 512 sites on a mesh changed the nearest Si's coupling by about 20%, and a weaker one by over a factor of two. Each PAW file was tested on a few small radicals or free ions, against all-electron X2C in PySCF in the same functional, with the coupling's operator by our own code. Each isotope below has VASP's error in a for the worst test with s-like spin, and for the worst with pure p or d spin, whose a comes from polarisation alone, where there was such a test. Those errors are percentages of the all-electron HSE06 value, and a positive one lies on the side away from zero. With p or d spin, much of r²SCAN's and PBEsol's difference from HSE06 in a is this error in the core's treatment, so b and the atoms' spins compare the functionals more fairly. The field gradients weren't tested in that way. Quadrupole couplings of B, Zn, Ga, Ge and In may be somewhat off. Searching 47 defects again, with three times the random moves, found a state that was over 0.1 eV lower at 5 of their 154 stable charges (3%), all in oxides.", "definitions": "Couplings are for H = S·A·I, with the state's whole spin S, and include the sign of the isotope's magnetic moment. The isotropic part a is the contact term. The axial part b is half of the dipolar principal value of largest size, so an axial tensor has a + 2b along its axis and a − b across it. At g = 2, 28.0 MHz splits a line by 1 mT. Vzz is the electric field gradient's principal value of largest size, and η is |Vxx − Vyy|/|Vzz|. In the methods other than HSE06, b and Vzz are from the principal values whose axes lie nearest to HSE06's. An atom's spin is the net spin, in electrons, of all the space that is nearer to it than to any other atom, so a vacancy's is shared among its neighbours. The parts by angular momentum are those within its PAW sphere, which misses much of a diffuse orbital and can take in some of a neighbour's. Places are in Å from the defect's middle. They and the axes are in the Cartesian frame of the primitive cell below. A small v is a vacancy.", "notes": ["In the search this charge was never the lowest, at any Fermi level in the gap, so it would be seen only out of equilibrium, as after light or irradiation.", "The quadrupole coupling of Al may be somewhat too small, through its PAW file."], "structure_in_HSE06": {"in_words": "One P lies on a 6-fold site of Al, with 3 O at 1.64 Å.", "atoms_as_element_x_y_z_spin": ["P 0.00 0.00 0.00 0.47", "O 0.80 -1.27 0.65 0.05", "O -1.50 -0.06 0.65 0.05", "O 0.70 1.33 0.65 0.05", "O -0.79 -1.32 -1.62 0.11", "O 1.54 -0.03 -1.62 0.11", "O -0.75 1.35 -1.62 0.11"]}, "spin_on_all_atoms_by_element": {"HSE06": {"Al": 0.02, "O": 0.51, "P": 0.47}, "DD-PBE0": {"Al": 0.02, "O": 0.5, "P": 0.48}, "r²SCAN": {"Al": 0.02, "O": 0.5, "P": 0.48}, "PBEsol": {"Al": 0.03, "O": 0.53, "P": 0.44}}, "isotopes": {"³¹P": {"I": "1/2", "γ/2π_MHz/T": 17.251, "natural_abundance_percent": 100.0, "tests_on_radicals": {"with s-like spin": {"all_electron_a_in_HSE06_MHz": 1159, "VASP's_error_percent": {"HSE06": 2, "r²SCAN": -4, "PBEsol": 3}}, "with pure p spin": {"all_electron_a_in_HSE06_MHz": 131, "VASP's_error_percent": {"HSE06": 14, "r²SCAN": -21, "PBEsol": 31}}, "VASP's_error_in_b_in_HSE06_percent": -1}}, "¹⁷O": {"I": "5/2", "γ/2π_MHz/T": -5.774, "Q_barn": -0.0256, "natural_abundance_percent": 0.038, "tests_on_radicals": {"with s-like spin": {"all_electron_a_in_HSE06_MHz": -275, "VASP's_error_percent": {"HSE06": 3, "r²SCAN": 15, "PBEsol": 6}}, "with pure p spin": {"all_electron_a_in_HSE06_MHz": -58.8, "VASP's_error_percent": {"HSE06": 5, "r²SCAN": 69, "PBEsol": 19}}, "VASP's_error_in_b_in_HSE06_percent": 2}}, "²⁷Al": {"I": "5/2", "γ/2π_MHz/T": 11.103, "Q_barn": 0.1466, "natural_abundance_percent": 100.0, "tests_on_radicals": {"with s-like spin": {"all_electron_a_in_HSE06_MHz": 640, "VASP's_error_percent": {"HSE06": -1, "r²SCAN": -5, "PBEsol": 0}}, "with pure p spin": {"all_electron_a_in_HSE06_MHz": -118, "VASP's_error_percent": {"HSE06": 4, "r²SCAN": 11, "PBEsol": -4}}, "VASP's_error_in_b_in_HSE06_percent": 0}}}, "about_the_shells": "No symmetry was imposed on the runs. The approximate point group has those of the crystal's operations that keep the nearby atoms within 0.07 Å (0.2 Å in a flexible network, if its bonds match), and the main spins and their couplings within 15%, in HSE06 or on a mesh if one was run. Spins and tensors are averaged over it, since the supercell and its k-point often have less symmetry than the defect. Where they split like nuclei by more than that, the group found is too low. A shell is the nuclei of one element that lie about as far from the defect's middle and whose principal values match within about 5% of the largest, by symmetry or by chance. Its values are their mean, and its place, neighbours and axis are those of one of them. Only the defect's own atoms, those with the most spin and the most strongly coupled are given, and none that lies nearly as close to the defect's image in the next cell. The values are for one frozen structure, whose spin can be gathered on fewer atoms than ESR finds. A real centre that hops or tunnels between like distortions shows their average, and one on another of the host's sites may differ.", "approximate_point_group": "C3", "shells": [{"nucleus": "³¹P", "count": 1, "role": "the defect's own and the one with the most spin in HSE06", "place_Å": "0.00 0.00 0.00", "neighbours": "3 O at 1.64 Å", "spin_on_each_atom": {"HSE06": 0.47, "DD-PBE0": 0.477, "r²SCAN": 0.477, "PBEsol": 0.439}, "spin_in_its_sphere_in_HSE06": {"s": 0.262, "p": 0.198, "d": 0.005}, "isotropic_a_MHz": {"HSE06": 5991, "DD-PBE0": 6075, "r²SCAN": 5936, "PBEsol": 5698}, "axial_b_MHz": {"HSE06": 145, "DD-PBE0": 151, "r²SCAN": 141, "PBEsol": 121}, "principal_values_in_HSE06_MHz": [6282, 5846, 5846], "axis_of_b_in_HSE06": "0.00 0.00 1.00"}, {"nucleus": "¹⁷O", "count": 3, "place_Å": "1.54 -0.03 -1.62", "from_the_nearest_atom_with_the_most_spin_Å": 2.23, "neighbours": "3 Al at 1.81 to 1.94 Å", "spin_on_each_atom": {"HSE06": 0.105, "DD-PBE0": 0.105, "r²SCAN": 0.104, "PBEsol": 0.106}, "spin_in_its_sphere_in_HSE06": {"s": 0.008, "p": 0.081}, "isotropic_a_MHz": {"HSE06": -69.8, "DD-PBE0": -72.5, "r²SCAN": -75.7, "PBEsol": -60.2}, "core's_part_of_a_in_HSE06_MHz": 13.3, "axial_b_MHz": {"HSE06": -17.3, "DD-PBE0": -17.3, "r²SCAN": -17.2, "PBEsol": -16.6}, "principal_values_in_HSE06_MHz": [-104, -52.6, -52.4], "axis_of_b_in_HSE06": "-0.69 0.13 0.71", "quadrupole_coupling_eQVzz/h_MHz": {"HSE06": 2.17, "DD-PBE0": 2.18, "r²SCAN": 2.06, "PBEsol": 2.03}, "η_in_HSE06": 0.59}, {"nucleus": "¹⁷O", "count": 3, "place_Å": "0.80 -1.27 0.65", "from_the_nearest_atom_with_the_most_spin_Å": 1.64, "neighbours": "1 P at 1.64 Å and 3 Al at 1.94 to 2.16 Å", "spin_on_each_atom": {"HSE06": 0.053, "DD-PBE0": 0.052, "r²SCAN": 0.051, "PBEsol": 0.053}, "spin_in_its_sphere_in_HSE06": {"s": 0.006, "p": 0.039}, "isotropic_a_MHz": {"HSE06": -50.7, "DD-PBE0": -50.1, "r²SCAN": -54.0, "PBEsol": -54.5}, "core's_part_of_a_in_HSE06_MHz": 6.33, "axial_b_MHz": {"HSE06": -9.57, "DD-PBE0": -9.67, "r²SCAN": -9.41, "PBEsol": -9.01}, "principal_values_in_HSE06_MHz": [-69.8, -41.3, -40.9], "axis_of_b_in_HSE06": "0.42 -0.58 0.70", "quadrupole_coupling_eQVzz/h_MHz": {"HSE06": -6.08, "DD-PBE0": -6.17, "r²SCAN": -5.99, "PBEsol": -5.59}, "η_in_HSE06": 0.45}, {"nucleus": "²⁷Al", "count": 3, "place_Å": "-2.39 1.39 -2.41", "from_the_nearest_atom_with_the_most_spin_Å": 3.67, "neighbours": "6 O at 1.83 to 1.97 Å", "spin_on_each_atom": {"HSE06": 0.003, "DD-PBE0": 0.003, "r²SCAN": 0.003, "PBEsol": 0.004}, "spin_in_its_sphere_in_HSE06": {"s": 0.001, "p": 0.001, "d": 0.001}, "isotropic_a_MHz": {"HSE06": 5.37, "DD-PBE0": 4.93, "r²SCAN": 5.7, "PBEsol": 7.19}, "axial_b_MHz": {"HSE06": 0.91, "DD-PBE0": 0.9, "r²SCAN": 0.9, "PBEsol": 0.93}, "principal_values_in_HSE06_MHz": [7.19, 4.71, 4.2], "axis_of_b_in_HSE06": "0.94 0.12 0.31", "quadrupole_coupling_eQVzz/h_MHz": {"HSE06": -2.76, "DD-PBE0": -2.8, "r²SCAN": -2.63, "PBEsol": -2.61}, "η_in_HSE06": 0.82}, {"nucleus": "²⁷Al", "count": 3, "place_Å": "-0.02 2.79 1.99", "from_the_nearest_atom_with_the_most_spin_Å": 3.42, "neighbours": "6 O at 1.82 to 2.11 Å", "spin_on_each_atom": {"HSE06": 0.003, "DD-PBE0": 0.003, "r²SCAN": 0.003, "PBEsol": 0.004}, "spin_in_its_sphere_in_HSE06": {"s": 0.001, "p": 0.001, "d": 0.001}, "isotropic_a_MHz": {"HSE06": 5.39, "DD-PBE0": 4.86, "r²SCAN": 5.84, "PBEsol": 8.1}, "axial_b_MHz": {"HSE06": 0.77, "DD-PBE0": 0.76, "r²SCAN": 0.77, "PBEsol": 0.84}, "principal_values_in_HSE06_MHz": [6.94, 4.66, 4.56], "axis_of_b_in_HSE06": "-0.30 0.73 0.62", "quadrupole_coupling_eQVzz/h_MHz": {"HSE06": 4.8, "DD-PBE0": 4.84, "r²SCAN": 4.61, "PBEsol": 4.62}, "η_in_HSE06": 0.25}, {"nucleus": "¹⁷O", "count": 3, "place_Å": "-1.67 2.66 -3.74", "from_the_nearest_atom_with_the_most_spin_Å": 4.88, "neighbours": "4 Al at 1.85 to 1.97 Å", "spin_on_each_atom": {"HSE06": 0.005, "DD-PBE0": 0.005, "r²SCAN": 0.006, "PBEsol": 0.007}, "spin_in_its_sphere_in_HSE06": {"p": 0.004}, "isotropic_a_MHz": {"HSE06": -3.97, "DD-PBE0": -3.81, "r²SCAN": -4.64, "PBEsol": -4.88}, "core's_part_of_a_in_HSE06_MHz": 0.6, "axial_b_MHz": {"HSE06": -0.9, "DD-PBE0": -0.86, "r²SCAN": -0.98, "PBEsol": -1.08}, "principal_values_in_HSE06_MHz": [-5.78, -3.07, -3.06], "axis_of_b_in_HSE06": "0.38 -0.51 0.77", "quadrupole_coupling_eQVzz/h_MHz": {"HSE06": 2.56, "DD-PBE0": 2.57, "r²SCAN": 2.44, "PBEsol": 2.37}, "η_in_HSE06": 0.47}, {"nucleus": "¹⁷O", "count": 3, "place_Å": "1.44 -2.73 2.77", "from_the_nearest_atom_with_the_most_spin_Å": 4.15, "neighbours": "4 Al at 1.85 to 2.00 Å", "spin_on_each_atom": {"HSE06": 0.003, "DD-PBE0": 0.003, "r²SCAN": 0.004, "PBEsol": 0.004}, "spin_in_its_sphere_in_HSE06": {"p": 0.002}, "isotropic_a_MHz": {"HSE06": -3.9, "DD-PBE0": -3.69, "r²SCAN": -4.31, "PBEsol": -5.05}, "core's_part_of_a_in_HSE06_MHz": 0.33, "axial_b_MHz": {"HSE06": -0.57, "DD-PBE0": -0.56, "r²SCAN": -0.6, "PBEsol": -0.63}, "principal_values_in_HSE06_MHz": [-5.05, -3.33, -3.32], "axis_of_b_in_HSE06": "0.26 -0.55 0.79", "quadrupole_coupling_eQVzz/h_MHz": {"HSE06": 2.6, "DD-PBE0": 2.61, "r²SCAN": 2.49, "PBEsol": 2.44}, "η_in_HSE06": 0.5}, {"nucleus": "²⁷Al", "count": 3, "place_Å": "-0.04 -2.79 1.51", "from_the_nearest_atom_with_the_most_spin_Å": 3.17, "neighbours": "6 O at 1.84 to 1.96 Å", "spin_on_each_atom": {"HSE06": 0.002, "DD-PBE0": 0.002, "r²SCAN": 0.002, "PBEsol": 0.002}, "spin_in_its_sphere_in_HSE06": {"p": 0.001}, "isotropic_a_MHz": {"HSE06": 3.57, "DD-PBE0": 3.2, "r²SCAN": 3.79, "PBEsol": 5.46}, "axial_b_MHz": {"HSE06": 0.59, "DD-PBE0": 0.58, "r²SCAN": 0.58, "PBEsol": 0.62}, "principal_values_in_HSE06_MHz": [4.75, 3.14, 2.83], "axis_of_b_in_HSE06": "0.42 0.78 -0.45", "quadrupole_coupling_eQVzz/h_MHz": {"HSE06": 4.43, "DD-PBE0": 4.47, "r²SCAN": 4.26, "PBEsol": 4.27}, "η_in_HSE06": 0.51}], "agreement_between_methods": {"about": "Each is against HSE06. The overlap is 1 − Σ|s − s′|/Σ(|s| + |s′|) over all atoms, and is 1 where their spins are the same. The counts and the mean are over the shells above that have a principal value of 5 MHz or more in HSE06, and the mean is of the changes' sizes, in the principal value whose axis lies nearest to that of HSE06's largest.", "DD-PBE0": {"overlap_of_the_atoms'_spins": 0.99, "shells_with_the_same_sign_of_a": "7 of 7", "same_strongest_shell": true, "mean_change_in_the_largest_principal_value_percent": 4}, "r²SCAN": {"overlap_of_the_atoms'_spins": 0.99, "shells_with_the_same_sign_of_a": "7 of 7", "same_strongest_shell": true, "mean_change_in_the_largest_principal_value_percent": 6}, "PBEsol": {"overlap_of_the_atoms'_spins": 0.97, "shells_with_the_same_sign_of_a": "7 of 7", "same_strongest_shell": true, "mean_change_in_the_largest_principal_value_percent": 19}}, "host_crystal": {"space_group": "R-3c", "primitive_cell_Å": ["-4.7596 0.0000 0.0000", "2.3798 -4.1219 0.0000", "-2.3798 1.3740 4.3321"], "supercell_matrix": [[-2, -3, -1], [0, 2, -1], [3, 0, -1]], "nearest_image_Å": 12.7}, "run_times": ["a rough start in PBEsol or PBEsol+U, an HSE06 relaxation, and the couplings in HSE06 and then in the three other methods, in VASP (190 atoms): 4,004 s on 16 vCPUs (AMD EPYC)."]}